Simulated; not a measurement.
{"material": "amorphous Hf₀.₇B₀.₃O₁.₈₅ on GaP", "family": "amorphous insulators on silicon, germanium and other cubic channels", "design": {"channel": "GaP", "host": "Hf", "guest": "B", "share": 0.3, "nitrogen": 0}, "what": "one cell of amorphous Hf₀.₇B₀.₃O₁.₈₅", "formula": "Hf28B12O74", "method": "Quenched from the melt with the learned potential PET-MAD, which also gave the vibrations, and relaxed with its cell in r²SCAN (our DFT code). The gap with vibrations is from one snapshot, so its difference from the gap at rest is noisy. A gap is at Γ. It passes over one filled level for every 20 anions, and up to as many empty ones that are spread over fewer than ten atoms. The optical permittivity is from r²SCAN in VASP.", "check_against_measurements": {"summary": "This method failed its check, against internal photoemission from one group on 12 channels and photoemission from seven groups on silicon. Between channels, a change in the insulator's conduction edge over the channel's valence edge was 0.68 eV off (root mean square), where 0.5 was allowed and predicting no change gives 0.70. A change of insulator was 0.69 eV off for electrons, against 0.64, and 0.87 for holes, against 0.92. Without silica, both were about twice as far off as predicting no change. Against internal photoemission, the conduction edges of insulators other than silica lay 0.5 eV too low on silicon, on average, and 0.5 eV too high on germanium. Barriers for holes were 0.7 eV too high on average, and Al₂O₃'s and HfO₂'s on silicon 0.9 to 2.3 eV too high. Nine of the alloy channels weren't compared, SiGe among them. The channel's gap, which the barrier for electrons subtracts, is unchecked, as are the density, the permittivity and the bonds.", "properties": {}}, "caveats": ["By our own rule, a cell is partly crystallised if its cations' strongest Bragg peak is over half a perfect crystal's. Glassy ones have 0.15 to 0.4 of it, and some lie between.", "The hybrid's gaps of these glasses can miss those of real films by about 2 eV either way. Silica's is 9.9 eV against a measured 8.9 (Afanas'ev and Stesmans, 2000)."], "quench_ps": 14.1, "partly_crystallised": false, "density_g_cm3": 6.843, "optical_permittivity_zz": 3.506, "gap_ev": {"r2scan": 4.916, "hse06": 6.029, "dielectric_dependent_pbe0": 7.139, "dielectric_dependent_pbe0_with_vibrations": 7.007}, "cations": {"B": {"anions_around": 2.833, "median_bond_angstrom": 1.366}, "Hf": {"anions_around": 6.107, "median_bond_angstrom": 2.091}}, "largest_force_left_ev_angstrom": 0.051, "structure_from_learned_potential": {"lattice_angstrom": [[11.516, 0.0, 0.0], [0.0, 11.516, 0.0], [0.0, 0.0, 11.516]], "sites_fractional": [["O", 0.9941, 0.4591, 0.4666], ["B", 0.8023, 0.6252, 0.3532], ["O", 0.0894, 0.5156, 0.2366], ["O", 0.3939, 0.3102, 0.7093], ["Hf", 0.3508, 0.0172, 0.1888], ["O", 0.8367, 0.5929, 0.6424], ["Hf", 0.0799, 0.5101, 0.8443], ["O", 0.9154, 0.578, 0.8624], ["Hf", 0.4069, 0.3267, 0.3583], ["O", 0.7069, 0.5533, 0.3549], ["O", 0.1466, 0.1935, 0.8736], ["Hf", 0.4432, 0.7565, 0.2819], ["O", 0.4431, 0.5709, 0.6783], ["Hf", 0.0665, 0.1281, 0.2936], ["O", 0.0918, 0.6292, 0.5348], ["O", 0.1465, 0.6306, 0.9485], ["Hf", 0.0314, 0.3024, 0.5776], ["Hf", 0.4442, 0.9724, 0.8813], ["O", 0.5651, 0.0427, 0.7668], ["Hf", 0.6745, 0.7828, 0.5022], ["O", 0.8857, 0.8142, 0.9257], ["O", 0.1025, 0.9117, 0.9885], ["O", 0.8164, 0.0253, 0.8076], ["O", 0.536, 0.6916, 0.4273], ["O", 0.6518, 0.4849, 0.0733], ["Hf", 0.7085, 0.2785, 0.4886], ["O", 0.2736, 0.8417, 0.5801], ["O", 0.9296, 0.04, 0.3433], ["Hf", 0.3197, 0.2706, 0.8772], ["O", 0.5035, 0.6087, 0.9228], ["O", 0.5423, 0.8326, 0.9161], ["Hf", 0.5528, 0.5324, 0.5146], ["O", 0.7572, 0.403, 0.858], ["O", 0.3227, 0.6489, 0.3311], ["O", 0.5827, 0.378, 0.394], ["O", 0.0463, 0.2484, 0.4109], ["O", 0.0223, 0.2687, 0.1935], ["B", 0.3697, 0.8906, 0.6259], ["Hf", 0.4631, 0.1525, 0.663], ["O", 0.6226, 0.8723, 0.3144], ["O", 0.402, 0.4421, 0.5037], ["Hf", 0.0373, 0.6915, 0.2369], ["Hf", 0.6273, 0.7154, 0.012], ["O", 0.4524, 0.3429, 0.9548], ["B", 0.9339, 0.0229, 0.464], ["B", 0.1111, 0.1346, 0.7718], ["Hf", 0.2682, 0.523, 0.2363], ["O", 0.6154, 0.9426, 0.5314], ["O", 0.6956, 0.867, 0.1084], ["O", 0.9014, 0.5887, 0.2983], ["O", 0.9985, 0.3998, 0.9694], ["B", 0.0874, 0.5127, 0.5156], ["O", 0.2891, 0.8774, 0.8818], ["O", 0.9481, 0.1182, 0.0092], ["Hf", 0.9495, 0.9857, 0.9045], ["B", 0.882, 0.7529, 0.0292], ["O", 0.2084, 0.0299, 0.3263], ["O", 0.6688, 0.4211, 0.5944], ["O", 0.0262, 0.7342, 0.7041], ["B", 0.1021, 0.6623, 0.6519], ["B", 0.6652, 0.8736, 0.2127], ["O", 0.1817, 0.5971, 0.7147], ["Hf", 0.4759, 0.4829, 0.0422], ["Hf", 0.8255, 0.4845, 0.9895], ["O", 0.2322, 0.4123, 0.8213], ["O", 0.5352, 0.679, 0.1539], ["O", 0.8455, 0.4187, 0.1549], ["O", 0.4413, 0.4445, 0.2171], ["O", 0.8012, 0.6622, 0.0435], ["O", 0.6948, 0.6864, 0.8383], ["O", 0.4392, 0.8403, 0.7087], ["O", 0.2391, 0.3023, 0.0535], ["Hf", 0.6857, 0.4119, 0.2382], ["B", 0.2603, 0.2211, 0.1381], ["O", 0.9957, 0.4116, 0.7163], ["O", 0.0617, 0.0295, 0.7828], ["O", 0.7711, 0.8415, 0.6512], ["O", 0.305, 0.5486, 0.0577], ["O", 0.3579, 0.1139, 0.8019], ["Hf", 0.9633, 0.4021, 0.2962], ["O", 0.6187, 0.2519, 0.1971], ["B", 0.2131, 0.6277, 0.0421], ["B", 0.1949, 0.8929, 0.9347], ["O", 0.1015, 0.793, 0.3527], ["Hf", 0.5308, 0.698, 0.7682], ["O", 0.392, 0.9148, 0.3671], ["Hf", 0.7261, 0.0172, 0.6658], ["O", 0.6509, 0.1416, 0.371], ["O", 0.4343, 0.186, 0.4711], ["O", 0.5156, 0.0721, 0.2459], ["O", 0.3444, 0.2152, 0.2196], ["Hf", 0.0586, 0.2459, 0.0224], ["O", 0.8549, 0.2931, 0.5923], ["O", 0.0418, 0.9857, 0.5043], ["Hf", 0.508, 0.0286, 0.4276], ["O", 0.2514, 0.3877, 0.3387], ["O", 0.167, 0.4316, 0.5585], ["O", 0.8442, 0.051, 0.5352], ["O", 0.6329, 0.1688, 0.6055], ["Hf", 0.8174, 0.4366, 0.7015], ["O", 0.8076, 0.334, 0.3524], ["O", 0.183, 0.1257, 0.1333], ["B", 0.6016, 0.1578, 0.2623], ["O", 0.6233, 0.6661, 0.6198], ["O", 0.8032, 0.7333, 0.401], ["Hf", 0.8534, 0.7186, 0.7531], ["O", 0.3694, 0.8552, 0.1555], ["O", 0.1234, 0.1904, 0.6683], ["O", 0.9489, 0.7797, 0.121], ["Hf", 0.3111, 0.4623, 0.663], ["O", 0.1865, 0.6854, 0.142], ["O", 0.4037, 0.0538, 0.0259], ["Hf", 0.1813, 0.9049, 0.4462], ["O", 0.3982, 0.0037, 0.5859]]}, "structure_after_r2scan": {"lattice_angstrom": [[11.434, 0.071, 0.187], [0.071, 11.592, -0.019], [0.187, -0.019, 11.559]], "sites_fractional": [["O", 0.9929, 0.4575, 0.4692], ["B", 0.8002, 0.623, 0.3541], ["O", 0.0944, 0.5173, 0.24], ["O", 0.3952, 0.3101, 0.7059], ["Hf", 0.3557, 0.0247, 0.1799], ["O", 0.8381, 0.5919, 0.6516], ["Hf", 0.0789, 0.5117, 0.8432], ["O", 0.9189, 0.5878, 0.8719], ["Hf", 0.4091, 0.3244, 0.357], ["O", 0.7055, 0.5501, 0.3581], ["O", 0.1462, 0.1949, 0.8747], ["Hf", 0.4462, 0.7552, 0.2866], ["O", 0.4413, 0.5685, 0.6822], ["Hf", 0.0732, 0.1277, 0.2965], ["O", 0.0897, 0.627, 0.5334], ["O", 0.1553, 0.6224, 0.9485], ["Hf", 0.0338, 0.3009, 0.5792], ["Hf", 0.4409, 0.9729, 0.8746], ["O", 0.5636, 0.0389, 0.7616], ["Hf", 0.6725, 0.7821, 0.5082], ["O", 0.8792, 0.8172, 0.9311], ["O", 0.0914, 0.9123, 0.9904], ["O", 0.813, 0.0252, 0.8058], ["O", 0.5362, 0.6934, 0.4313], ["O", 0.6552, 0.4756, 0.0747], ["Hf", 0.7103, 0.2765, 0.488], ["O", 0.2675, 0.8435, 0.5839], ["O", 0.929, 0.0452, 0.3387], ["Hf", 0.3192, 0.273, 0.8743], ["O", 0.5051, 0.6064, 0.9263], ["O", 0.533, 0.8308, 0.9119], ["Hf", 0.5554, 0.5319, 0.5124], ["O", 0.7613, 0.4072, 0.8599], ["O", 0.323, 0.6498, 0.3325], ["O", 0.5845, 0.3743, 0.3952], ["O", 0.0537, 0.249, 0.4125], ["O", 0.0259, 0.2676, 0.1961], ["B", 0.365, 0.889, 0.6272], ["Hf", 0.462, 0.1522, 0.6591], ["O", 0.6165, 0.8759, 0.3109], ["O", 0.4042, 0.4437, 0.5018], ["Hf", 0.0396, 0.6925, 0.2392], ["Hf", 0.6215, 0.7206, 0.0101], ["O", 0.4537, 0.3417, 0.9494], ["B", 0.9395, 0.0264, 0.4578], ["B", 0.1111, 0.1364, 0.7747], ["Hf", 0.2733, 0.523, 0.2392], ["O", 0.6167, 0.9438, 0.5287], ["O", 0.6856, 0.8746, 0.1021], ["O", 0.9029, 0.5872, 0.3014], ["O", 0.9981, 0.4009, 0.9682], ["B", 0.0857, 0.5106, 0.5167], ["O", 0.2842, 0.8811, 0.885], ["O", 0.941, 0.1237, 0.0074], ["Hf", 0.9414, 0.9894, 0.9066], ["B", 0.8774, 0.7514, 0.0313], ["O", 0.2194, 0.0304, 0.3178], ["O", 0.6692, 0.4206, 0.5924], ["O", 0.0253, 0.7367, 0.7016], ["B", 0.1016, 0.6624, 0.6488], ["B", 0.6562, 0.8798, 0.2073], ["O", 0.1803, 0.5972, 0.7111], ["Hf", 0.4809, 0.4767, 0.0403], ["Hf", 0.8271, 0.4869, 0.9916], ["O", 0.2301, 0.4112, 0.8183], ["O", 0.5356, 0.6745, 0.1555], ["O", 0.851, 0.4227, 0.157], ["O", 0.4468, 0.4413, 0.2176], ["O", 0.7929, 0.6646, 0.0458], ["O", 0.6915, 0.6872, 0.839], ["O", 0.4355, 0.8371, 0.7068], ["O", 0.2361, 0.3037, 0.0504], ["Hf", 0.6881, 0.4087, 0.2389], ["B", 0.2584, 0.2234, 0.1334], ["O", 0.9922, 0.4116, 0.7179], ["O", 0.0599, 0.0328, 0.7877], ["O", 0.7662, 0.8394, 0.6539], ["O", 0.3094, 0.5422, 0.0605], ["O", 0.3558, 0.1158, 0.7995], ["Hf", 0.9671, 0.4029, 0.2978], ["O", 0.6224, 0.2498, 0.1995], ["B", 0.2179, 0.6219, 0.0427], ["B", 0.1866, 0.8946, 0.9367], ["O", 0.1048, 0.7979, 0.3495], ["Hf", 0.5268, 0.6946, 0.7697], ["O", 0.3881, 0.9047, 0.3821], ["Hf", 0.7267, 0.015, 0.664], ["O", 0.6499, 0.1391, 0.3724], ["O", 0.4315, 0.1834, 0.4717], ["O", 0.5138, 0.0747, 0.2478], ["O", 0.341, 0.2199, 0.2148], ["Hf", 0.0539, 0.247, 0.0232], ["O", 0.856, 0.2905, 0.5909], ["O", 0.0542, 0.0003, 0.4883], ["Hf", 0.5043, 0.023, 0.4281], ["O", 0.2551, 0.3909, 0.3433], ["O", 0.1658, 0.4311, 0.5601], ["O", 0.8502, 0.0463, 0.5357], ["O", 0.6344, 0.1685, 0.6055], ["Hf", 0.8141, 0.4341, 0.6998], ["O", 0.8107, 0.3319, 0.3515], ["O", 0.1851, 0.1258, 0.1281], ["B", 0.6025, 0.1575, 0.266], ["O", 0.6236, 0.6618, 0.6213], ["O", 0.7977, 0.7315, 0.3998], ["Hf", 0.8531, 0.7197, 0.757], ["O", 0.3828, 0.8621, 0.163], ["O", 0.1243, 0.1908, 0.671], ["O", 0.9477, 0.7695, 0.1209], ["Hf", 0.3115, 0.4618, 0.6599], ["O", 0.1899, 0.6847, 0.1404], ["O", 0.407, 0.0587, 0.0186], ["Hf", 0.1941, 0.9044, 0.4386], ["O", 0.3962, 0.0017, 0.5881]]}, "run_times": ["r²SCAN and HSE06 on the channel's crystal in our DFT code (8 atoms): 15 s on 16 vCPUs (AMD EPYC).", "melt, quench and vibrations of the glass with PET-MAD, 6 runs (114 atoms): 2,538 to 2,713 s each on 4 vCPUs (AMD EPYC).", "r²SCAN relaxation of the glass in our DFT code, 6 runs (114 atoms): 170 to 969 s each on 16 vCPUs (AMD EPYC, Intel Xeon).", "levels of the glass in our DFT code, once with HSE06 and twice with dielectric-dependent PBE0, 6 runs (114 atoms): 505 to 909 s each on 16 vCPUs (AMD EPYC, Intel Xeon).", "melt and quench of the insulator on the channel with PET-MAD, 10 runs (214 atoms): 488 to 1,560 s each on 16 vCPUs (AMD EPYC, Intel Xeon).", "r²SCAN relaxation of the stack in our DFT code, 10 runs (214 atoms): 179 to 693 s each on 16 vCPUs (AMD EPYC, Intel Xeon)."]}